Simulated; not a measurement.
{"formula": "K2(AsF6)F2", "space_group": "C2/m", "property": "magnetic ground state among collinear orders", "method": {"name": "r²SCAN", "program": "dft", "known_error": "On insulators without a U in our tests, it told rightly whether a magnet has a net moment or is an antiferromagnet in 124 of 135, missed measured ordered moments by 0.4 μB on average, and gave an order to 9 of 22 that really have none. Its competing phases and elements may have used any of our builds. Put on one zero, their energies agreed within 0.13 meV per atom in nine of ten, but about one magnetic run in fifty ended in another state."}, "notes": ["The moments are spins alone, and a site's is that within a sphere whose radius is about 0.4 of its atom's shortest bond.", "A label such as F2 counts that element's sites, in the structure's order.", "Where the moments lie on non-metals, the gap in r²SCAN can be far narrower than a hybrid functional's."], "caution": "Some of these results are doubtful; see the notes after them.", "structure": {"cell": {"a": 10.718, "b": 7.785, "c": 4.886, "beta": 113.66}, "sites": [["K", "4i", 0.3275, 0, 0.6989], ["As", "2a", 0, 0, 0], ["F", "4i", 0.1014, 0, 0.8006], ["F", "4i", 0.4277, 0, 0.2954], ["F", "8j", 0.1041, 0.1579, 0.2355]], "relaxed_in": "r²SCAN", "starting_structure": "a calculated one from the Alexandria database"}, "values": {"magnetic_order": "ferromagnetic", "kind_of_order_is_decided_in_this_method": false, "net_moment_μB_per_formula_unit": 1.0, "magnetisation_T": 0.062, "site_moments_μB": {"F2": 0.48}, "list_of_orders": [{"order": "parallel spins", "energy_meV_per_magnetic_atom": 0}, {"order": "spins opposed in none of the F2–F2 pairs at 3.79 Å and half at 5.40 Å", "energy_meV_per_magnetic_atom": 0.0}, {"order": "spins opposed in none of the F2–F2 pairs at 3.79 Å and all at 5.40 Å", "energy_meV_per_magnetic_atom": 0.0}, {"order": "spins opposed in all of the F2–F2 pairs at 3.79 Å and half at 5.40 Å", "energy_meV_per_magnetic_atom": 0.1}]}, "ground_state": {"method": "r²SCAN", "program": "dft", "energy_above_hull_meV_per_atom": 36}, "notes_on_the_results": {"notes": ["By their coarse meshes of k-points, the list's energies can be several meV off.", "The lowest orders that were compared lie within 1 meV per magnetic atom of each other, so in this method the crystal would order only below about 10 K, if at all, unless other pairs of spins couple more strongly.", "The magnetic order is undecided, since the lowest states are too close to rank with confidence. One of them has opposed spins and no net moment, and the values are for another.", "This is the lowest state found from 13 collinear starts. The list's distances and energies, per magnetic atom, are from rougher runs with fewer k-points, on the structure relaxed from parallel spins. With the full k-points, and relaxed only where that promised a gain, the best other state lies within 0.1 meV per magnetic atom of it. The list leaves out further states, from +0.1 up. The atoms that count as magnetic here are 1/4 of the F."]}}